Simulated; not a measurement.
{"formula": "C8H6O2N2S4", "space_group": "P-1", "property": "effective masses", "method": {"name": "r²SCAN+rVV10 without spin–orbit coupling or phonons, as the bare bands' conductivity masses, averaged over each edge's carriers at 300 K", "program": "The DFT code and BoltzTraP2 26.3.1", "known_error": "We have no test on crystals of molecules, whose masses depend strongly on the functional, and whose real carriers often hop as small polarons."}, "notes": ["A carrier's mass is the harmonic mean over directions.", "The distance to the next band is the least at one k-point, among the states within 0.1 eV of the edge.", "Coordinates of k are in the reciprocal axes of the conventional cell."], "caution": "The crystal's structure or ground state is in some doubt; see the notes after the results.", "structure": {"cell": {"a": 4.685, "b": 5.493, "c": 10.492, "alpha": 82.37, "beta": 82.49, "gamma": 86.12}, "sites": [["C", "2i", 0.0401, 0.2569, 0.3576], ["C", "2i", 0.0844, 0.0271, 0.443], ["C", "2i", 0.2507, 0.4734, 0.1473], ["C", "2i", 0.4417, 0.0717, 0.2451], ["H", "2i", 0.0678, 0.5984, 0.1724], ["H", "2i", 0.2319, 0.4042, 0.0562], ["H", "2i", 0.4513, 0.5674, 0.1384], ["O", "2i", 0.1526, 0.5873, 0.6226], ["N", "2i", 0.2494, 0.269, 0.2505], ["S", "2i", 0.2944, 0.9628, 0.8715], ["S", "2i", 0.372, 0.8482, 0.3798]], "relaxed_in": "r²SCAN+rVV10", "starting_structure": "a measured one from the Crystallography Open Database"}, "values": {"electron_mass_mₑ": 1.1, "electron_masses_by_direction_mₑ": {"at 19° from [10−1]": 0.42, "at 24° from [101]": 5.8, "at 4° from b": 14}, "electron_density_of_states_mass_mₑ": 2.6, "effective_density_of_conduction_states_at_300_K_per_cm3": 1.1e+20, "conduction_bottom_at": "zone-boundary point k = (0.5, 0.5, 0.5)", "distance_to_the_next_conduction_band_eV": 1.74, "hole_mass_mₑ": 0.85, "hole_masses_by_direction_mₑ": {"at 19° from [10−1]": 0.33, "at 24° from [101]": 3.0, "at 4° from the normal to the ac plane": 5.4}, "hole_density_of_states_mass_mₑ": 1.6, "effective_density_of_valence_states_at_300_K_per_cm3": 5.2e+19, "valence_top_at": "zone-boundary point k = (0.5, 0, 0.5)", "distance_to_the_next_valence_band_eV": 0.41}, "ground_state": {"method": "r²SCAN+rVV10", "program": "dft", "energy_above_hull_meV_per_atom": 214, "magnetic_order": "none"}, "notes_on_the_results": {"notes": ["The remaining notes are on the crystal's structure and ground state.", "Its volume ends 6% smaller than in the measured structure from which it began. The calculation leaves out thermal and zero-point expansion.", "In our tests on crystals of molecules, so narrow a gap in r²SCAN+rVV10 was typically 25 to 40% narrower than HSE06's, which may itself be too narrow."]}, "run_times": {"this_property": ["r²SCAN+rVV10 single point with band energies, 5 runs (22 atoms, 40 k-points): from 10 s (bands at 114 k-points) to 13 s (bands at 320 k-points) on 16 vCPUs (AMD EPYC), summing to 59 s.", "BoltzTraP2, band interpolation and Boltzmann transport (22 atoms, 3 bands, 642 irreducible k-points): 7 s on 4 vCPUs (Intel Xeon).", "Together these used 16 vCPU-minutes."]}}